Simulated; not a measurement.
{"formula": "CaY2ScAs4", "space_group": "P2/m", "property": "orbital make-up of the electronic states", "method": {"name": "r²SCAN, with Löwdin's projections of the states", "program": "our DFT code", "known_error": "In our tests on 61 crystals, our DFT code and VASP agreed within 0.05 eV on a centre and 1 point on a share nine times in ten, but another choice of orbitals often changes a share by 10 to 60% of itself, and typically moves a centre by 0.1 eV, or by 0.3 for an early metal's d and 0.7 for a metal's p."}, "notes": ["Our DFT code projects the states on free atoms' orbitals, made orthogonal by Löwdin's method, and our own script averages over energy, so counts and shares are approximate.", "A shell's centre is the mean energy of the middle 80% of its filled states, over all its element's atoms, and its marks are the means around their 10% and 90% points. Its count includes its share of the bonds, so a formally empty shell has one too.", "Energies are from the Fermi level, and states are counted down to −17 eV. A shell may have gaps between its marks, so its centre is a mean and needn't be a level. Weight in a distant band can pull a mark far out, and the centre too.", "Densities of states are of both spins, and are converged to about 5%, except beside narrow peaks and in dips. Those at the Fermi level are averaged over about 0.1 eV, so beside a steep edge they take in its tail.", "The rest of the states lies in shells that aren't named, such as most elements' outer s, or in no orbital, as between the atoms. Most metals' empty p shells aren't projected on, so their neighbours' counts and shares take in part of that weight.", "The empty d shell of Ca is projected on for the shares, and not for the counts.", "The d shells of Ca, Y and Sc are wide enough to take in part of the neighbours' states, so their weight in the filled states and at the Fermi level can be too high."], "values": {"filled_shells": {"Y 4d": {"electrons_per_atom": 1.9, "centre_eV": null, "lower_mark_eV": null, "upper_mark_eV": -0.6}, "Sc 3d": {"electrons_per_atom": 1.7, "centre_eV": null, "lower_mark_eV": null, "upper_mark_eV": -0.6}, "As 4s": {"electrons_per_atom": 1.6, "centre_eV": -9.67, "lower_mark_eV": -10.2, "upper_mark_eV": -8.9}, "As 4p": {"electrons_per_atom": 4.1, "centre_eV": -1.53, "lower_mark_eV": -2.9, "upper_mark_eV": -0.4}}, "states_at_the_fermi_level_per_eV_per_atom": 0.35, "mean_states_per_eV_per_atom_in_ranges_from_the_fermi_level": {"−1.5 to 0 eV": 1.06, "−0.3 to 0 eV": 0.52, "0 to 0.3 eV": 0.24, "0 to 1.5 eV": 0.12}, "shares_at_the_fermi_level_percent": {"As 4p": 73, "Y 4d": 11, "Ca 3d": 7, "Sc 3d": 6, "the rest": 2}, "states_at_the_fermi_level_per_eV_per_atom_of_its_element": {"Ca 3d": 0.21, "Y 4d": 0.16, "Sc 3d": 0.17, "As 4s": 0.003, "As 4p": 0.5}}, "structure": {"cell": {"a": 7.03, "b": 4.078, "c": 7.103, "beta": 109.48}, "sites": [["Ca", "1a", 0, 0, 0], ["Y", "1e", 0.5, 0.5, 0], ["Y", "1g", 0.5, 0, 0.5], ["Sc", "1f", 0, 0.5, 0.5], ["As", "2m", 0.2418, 0, 0.7377], ["As", "2n", 0.2495, 0.5, 0.2608]], "relaxed_in": "r²SCAN", "starting_structure": "a calculated one from the Alexandria database"}, "ground_state": {"method": "r²SCAN", "program": "our DFT code", "energy_above_hull_meV_per_atom": 87, "magnetic_order": "none"}, "notes_on_the_results": {"notes": ["Part of Y 4d lies far down, among the s bands, which pull its lower mark down to −8.8 eV, and can pull its centre too, which comes out at −2.22 eV, so neither is given as a value.", "Part of Sc 3d lies far down, among the s bands, which pull its lower mark down to −6.0 eV, and can pull its centre too, which comes out at −1.52 eV, so neither is given as a value.", "Within 1.5 eV of the Fermi level the density of states, per eV and atom and averaged over about 0.1 eV, is highest (1.60) at −1.05 eV. It stays above half of that from −1.73 to −0.63 eV, which reaches beyond those 1.5 eV. Within 1.5 eV of the Fermi level it is lowest (0.049) at +0.85 eV."]}, "run_times": {"this_property": ["Our DFT code, r²SCAN single point with density of states, 2 runs (8 atoms, 324 k-points, 1,600-point k-mesh for the density of states): 28 to 42 s each on 16 vCPUs.", "Of these, the runs added for the analysis of the shells (methods run: r²SCAN) used 7.5 vCPU-minutes.", "Of these, the runs added for the analysis of the Fermi level (methods run: r²SCAN) used 11 vCPU-minutes.", "A calculation may also rest on runs that weren't added for it."]}}